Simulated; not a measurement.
{"subject": "A step of wet etching: the Si–H bond of Si(GeH₃)(SiH₃)₂–H, attacked in water by HO₂⁻, as an oxidant, with 3 further water molecules", "context": "The cluster is a free molecule that stands for one site of SiGe, with no lattice to hold it. The etchant is met in the SC-1 clean. Clusters and etchants are crossed systematically, so this needn't be a workable etch, and one step's rate isn't a film's etch rate.", "cluster_smiles": "[SiH3][Si:1]([SiH3])([GeH3])[H:2]", "etchant_smiles": "[O-:3][OH:4]", "numbered_atoms": "1 is the centre, 2 leaves it, and 3 or an atom like it attacks, and parts from 4. Protons on N, O, S and halogens are free to move, so the names are of the starting forms.", "total_charge": -1, "method": {"search": "A learned potential (OrbMol-v2), with a correction for the solvent that we fitted to DFT, searched at random for the complexes, intermediates and saddles, with protons passing directly or by way of the other molecules. It kept only paths on which the named etchant breaks the named bond, though a water may bind the centre too, and which leave the cluster's other bonds whole. So an attack by another of the molecules, on another bond or on a capping group may be faster. Most of that search ran on a quicker network that we taught to copy the potential, which then refined the lowest. All structures are closed shells, so no path by way of radicals, or of the solid's own electrons and holes, was searched.", "structures_and_vibrations": "B3LYP-D4 in PySCF, in a C-PCM continuum of water with SMD's radii (but at least 2 Å for metals), then converged the lowest candidates, followed each saddle downhill to both its ends by relaxations in short steps, and gave the vibrations, by differences of its forces. Its basis is def2-SVP on H to F, and def2-TZVP on heavier atoms without the main groups' f functions, with diffuse functions on N, chalcogens and halogens. Every structure, vibration and energy here is from DFT or beyond. ", "energies": "Final energies are single points by PySCF, in the def2-TZVPD basis with density fitting, in SMD's continuum of water at 25 °C, with SMD18's radii for Br and I and at least 2 Å for each metal. Elements past Kr have def2's scalar-relativistic core potentials, and there is no other relativity, no spin–orbit coupling and no counterpoise correction. The second continuum is C-PCM, with 1.2 times the van der Waals radii (1.32 Å for H, and at least 2.4 Å for metals) and no surface tensions. The values in a vacuum are on the same structures. There most ions with two or more negative charges don't bind their last electrons, which only the basis holds in. CCSD(T) is a composite estimate of its basis limit in a vacuum, with ωB97M-V's solvation energy added: Hartree–Fock in quadruple zeta, MP2's correlation extrapolated from triple and quadruple zeta (both by PySCF), and Psi4's DLPNO-CCSD(T) less its local MP2 in triple zeta, with its normal cut-offs, but for a tight one on pairs and looser ones on triples. The bases are jun-cc-pV(n+d)Z for H, B to F and Al to Cl, cc-pwCVnZ for the d block, and aug-cc-pwCVnZ less its highest diffuse shell for the heavier p block, with core potentials from Cu on. The d block's outer cores and the heavier p block's d shells are correlated, and other cores are frozen. On 14 small reactions of ours, the local approximation was 0.014 eV (0.6% of their mean size) from canonical CCSD(T) on average, and at most 0.04 eV (3%), and bound every complex a little too weakly.", "charges_and_bond_orders": "Charges, Wiberg's bond orders (both in intrinsic atomic orbitals) and frontier levels are ωB97M-V's in SMD. Atoms are numbered by their lines in that point's own structure, and angles are in degrees.", "free_energies": "A free energy adds to each method's energy the zero-point and thermal terms of a rigid rotor and harmonic oscillator, with Grimme's free-rotor entropy for soft modes, at 1 mol/L. Each state is the lowest arrangement that was found for it, with no symmetry number or entropy of conformers, so values are for one bond. Changes of conformer and of hydrogen bonds, the moves of protons away from an intermediate's centre or within the reactants' and products' complexes, and a metal's uptake of water are all taken to be fast.", "barriers_and_rates": "The barrier is the largest rise in free energy along the path, from the separate reactants, their complex, or any intermediate that is reached before that rise's top. B3LYP-D4, with estimated thermal terms, judges which minima off the path are so reached. But where such a minimum seemed deep enough to raise the barrier, and its way in lay within about 30 kJ/mol of that top, ωB97M-V at 25 °C settles it for all methods. Every method's barrier is along the path that is lowest by ωB97M-V, which needn't be its own lowest. Rates are Eyring's, with no tunnelling or recrossing. The continuum is that of pure water at 25 °C at every temperature, which is a rough stand-in for a hot or concentrated bath, and its own entropy is counted in the energy. Bringing molecules together costs a gas's entropy here, so a barrier from the separate reactants probably grows too fast with temperature, by roughly 15 kJ/mol in 100 K, and these rates give no reliable activation energy."}, "known_errors": "These calculations missed their check against measurements, in every method. On 31 measured rates of molecules in water, ωB97M-V's barriers are 13 kJ/mol (17%) off on average, which is over a hundredfold in rate. It orders 49 of 53 clearly different pairs of molecules' rates rightly, but its differences are about as far off as the measured ones are large. Against 19 etch rates of Si, Ge and their compounds, each taken as one site's barrier, it's 27 kJ/mol (30%) off, and orders only 16 of 21 clear pairs rightly, so it doesn't predict selectivities. Its 22 activation energies are 30 kJ/mol (51%) too low on average. No molecule tested an oxidation, fluoride's attack on Si, or any bond of Si or Ge but Si–O, and nothing tested HfO₂, ZrO₂, a low-k film or any III–V compound but AlN. For Si–Si and Si–H bonds, ωB97M-V's barriers are 4 kJ/mol (5%) off on average against five etch rates of silicon, in baths with no oxidant. In our oxidations by peroxides, ωB97M-V is on average 14 kJ/mol (about 12% of the barrier) above CCSD(T) at 100 highest saddles whose O–O is over 1.7 Å, by up to 49, but on average level with it at 292 shorter ones. So a barrier with a long O–O is probably too high, and its choice between two mechanisms with unlike O–O lengths is unreliable. The products' complex is the lowest oxidised form that was found, which may lie further steps beyond the last saddle. In our own tests, three new searches in place of the one, with an earlier and less thorough way of following them up, moved 102 barriers by 4 kJ/mol (6%) on average, 13 of them by over 10, and by at most 26. Converging and vibrating the structures again in a triple-zeta basis on every atom moved 21 smaller cases' barriers by 1.2 kJ/mol (1.4%) on average, and by at most 4. The forces leave out the grid's response. Adding it, on a finer grid, moved 34 structures' free energies by 0.3 kJ/mol on average (0.4% of a typical barrier), and by at most 3.", "separate_reactants": {"about": "The zero of every level is the cluster alone at 1 mol/L, and the etchant together with its waters at 1 mol/L, each in the continuum. The etchant's waters are arranged as in a further search, for forms with fewer hydrogen bonds, whose softer vibrations lower the free energy. ", "cluster": {"centre": "Si2", "centre's_charge": 0.04, "centre's_neighbours": [{"atoms": "Si2–H8", "group": "H, which leaves", "length_ang": 1.491, "bond_order": 0.96, "charge": -0.1}, {"atoms": "Si2–Si1", "group": "SiH₃", "length_ang": 2.345, "bond_order": 1.0, "charge": 0.41, "angle_from_the_leaving_atom": 109}, {"atoms": "Si2–Si3", "group": "SiH₃", "length_ang": 2.345, "bond_order": 1.0, "charge": 0.41, "angle_from_the_leaving_atom": 109}, {"atoms": "Si2–Ge4", "group": "GeH₃", "length_ang": 2.394, "bond_order": 0.99, "charge": 0.25, "angle_from_the_leaving_atom": 109}], "highest_filled_eV": -9.611, "lowest_empty_eV": 1.115}, "etchant_with_its_waters": {"molecules": "HO₂⁻ + 3 H₂O", "highest_filled_eV": -8.871, "imaginary_modes_counted_as_real_per_cm": ["54i"]}}, "mechanism": "oxidation in several steps", "lowest_path_found": [{"point": "the reactants' complex", "molecules": "GeSi₃H₁₀ + HO₂⁻ + 3 H₂O", "free_energy_at_25_C_kJ_per_mol": {"ωB97M-V": 41.0, "PBE0-D3(BJ)": 47.3, "r²SCAN-D4": 41.3, "LC-ωPBE-D3(BJ)": 48.1, "ωB97M-V in C-PCM": 40.2}, "energy_without_thermal_terms_by_ωB97M-V_kJ_per_mol": -32.6, "centre": "Si2", "centre's_charge": 0.07, "centre's_neighbours": [{"atoms": "Si2–H5", "group": "H, which leaves", "length_ang": 1.498, "bond_order": 0.93, "charge": -0.13}, {"atoms": "Si2–Si1", "group": "SiH₃", "length_ang": 2.338, "bond_order": 1.0, "charge": 0.42, "angle_from_the_leaving_atom": 108}, {"atoms": "Si2–Si3", "group": "SiH₃", "length_ang": 2.338, "bond_order": 1.0, "charge": 0.42, "angle_from_the_leaving_atom": 109}, {"atoms": "Si2–Ge4", "group": "GeH₃", "length_ang": 2.393, "bond_order": 0.99, "charge": 0.25, "angle_from_the_leaving_atom": 106}]}, {"point": "saddle 1", "what": "Between the two ends of its descents, Si2–O6 forms.", "unstable_mode_per_cm": "88i", "that_mode_mostly_changes": ["Si2–O6"], "free_energy_at_25_C_kJ_per_mol": {"ωB97M-V": 47.5, "PBE0-D3(BJ)": 51.7, "r²SCAN-D4": 46.5, "LC-ωPBE-D3(BJ)": 56.8, "ωB97M-V in C-PCM": 40.7}, "energy_without_thermal_terms_by_ωB97M-V_kJ_per_mol": -23.6, "centre": "Si2", "centre's_charge": 0.21, "centre's_neighbours": [{"atoms": "Si2–H5", "group": "H, which leaves", "length_ang": 1.484, "bond_order": 0.93, "charge": -0.12}, {"atoms": "Si2–Si1", "group": "SiH₃", "length_ang": 2.344, "bond_order": 0.98, "charge": 0.38, "angle_from_the_leaving_atom": 120}, {"atoms": "Si2–Si3", "group": "SiH₃", "length_ang": 2.339, "bond_order": 0.99, "charge": 0.39, "angle_from_the_leaving_atom": 118}, {"atoms": "Si2–Ge4", "group": "GeH₃", "length_ang": 2.454, "bond_order": 0.87, "charge": 0.1, "angle_from_the_leaving_atom": 99}, {"atoms": "Si2–O6", "group": "O(O)", "length_ang": 2.309, "bond_order": 0.16, "charge": -0.54, "hydrogen_bonds_accepted": 2, "angle_from_the_leaving_atom": 80}]}, {"point": "intermediate 1", "what": "an adduct", "molecules": "GeSi₃H₁₁O₂⁻ + 3 H₂O", "free_energy_at_25_C_kJ_per_mol": {"ωB97M-V": 30.0, "PBE0-D3(BJ)": 34.2, "r²SCAN-D4": 28.6, "LC-ωPBE-D3(BJ)": 48.6, "ωB97M-V in C-PCM": 16.6}, "energy_without_thermal_terms_by_ωB97M-V_kJ_per_mol": -40.2, "centre": "Si2", "centre's_charge": 0.45, "centre's_neighbours": [{"atoms": "Si2–H5", "group": "H, which leaves", "length_ang": 1.491, "bond_order": 0.89, "charge": -0.16}, {"atoms": "Si2–Si1", "group": "SiH₃", "length_ang": 2.337, "bond_order": 0.97, "charge": 0.34, "angle_from_the_leaving_atom": 118}, {"atoms": "Si2–Si3", "group": "SiH₃", "length_ang": 2.344, "bond_order": 0.95, "charge": 0.35, "angle_from_the_leaving_atom": 123}, {"atoms": "Si2–Ge4", "group": "GeH₃", "length_ang": 2.673, "bond_order": 0.59, "charge": -0.1, "angle_from_the_leaving_atom": 84}, {"atoms": "Si2–O6", "group": "O(O)", "length_ang": 1.828, "bond_order": 0.43, "charge": -0.56, "hydrogen_bonds_accepted": 1, "angle_from_the_leaving_atom": 94}]}, {"point": "saddle 2", "what": "Between the two ends of its descents, H5–O6 forms, Si2–H5 breaks and O6–O7 breaks.", "unstable_mode_per_cm": "697i", "that_mode_mostly_changes": ["H5–O6", "O6–O7"], "free_energy_at_25_C_kJ_per_mol": {"ωB97M-V": 107.6, "PBE0-D3(BJ)": 92.1, "r²SCAN-D4": 56.2, "LC-ωPBE-D3(BJ)": 136.4, "ωB97M-V in C-PCM": 99.9}, "energy_without_thermal_terms_by_ωB97M-V_kJ_per_mol": 45.0, "centre": "Si2", "centre's_charge": 0.44, "centre's_neighbours": [{"atoms": "Si2–H5", "group": "H, which leaves", "length_ang": 1.587, "bond_order": 0.59, "charge": -0.07}, {"atoms": "Si2–Si1", "group": "SiH₃", "length_ang": 2.35, "bond_order": 0.95, "charge": 0.33, "angle_from_the_leaving_atom": 124}, {"atoms": "Si2–Si3", "group": "SiH₃", "length_ang": 2.348, "bond_order": 0.95, "charge": 0.35, "angle_from_the_leaving_atom": 122}, {"atoms": "Si2–Ge4", "group": "GeH₃", "length_ang": 2.492, "bond_order": 0.8, "charge": 0.09, "angle_from_the_leaving_atom": 86}, {"atoms": "Si2–O6", "group": "O(O)", "length_ang": 1.771, "bond_order": 0.49, "charge": -0.59, "hydrogen_bonds_accepted": 1, "angle_from_the_leaving_atom": 60}], "other_changing_bonds": [{"atoms": "H5–O6", "length_ang": 1.677, "bond_order": 0.23}, {"atoms": "O6–O7", "length_ang": 1.75, "bond_order": 0.65}]}, {"point": "the products' complex", "molecules": "GeSi₃H₉O⁻ + 4 H₂O", "free_energy_at_25_C_kJ_per_mol": {"ωB97M-V": -394.0, "PBE0-D3(BJ)": -392.5, "r²SCAN-D4": -395.6, "LC-ωPBE-D3(BJ)": -392.2, "ωB97M-V in C-PCM": -397.0}, "energy_without_thermal_terms_by_ωB97M-V_kJ_per_mol": -462.5, "centre": "Si2", "centre's_charge": 0.61, "centre's_neighbours": [{"atoms": "Si2–H5", "group": "H(O), which leaves", "length_ang": 2.78, "bond_order": 0, "charge": 0.37}, {"atoms": "Si2–Si1", "group": "SiH₃", "length_ang": 2.359, "bond_order": 0.93, "charge": 0.32}, {"atoms": "Si2–Si3", "group": "SiH₃", "length_ang": 2.36, "bond_order": 0.93, "charge": 0.32}, {"atoms": "Si2–Ge4", "group": "GeH₃", "length_ang": 2.41, "bond_order": 0.91, "charge": 0.14}, {"atoms": "Si2–O7", "group": "O", "length_ang": 1.622, "bond_order": 0.89, "charge": -1.01, "hydrogen_bonds_accepted": 2}], "imaginary_modes_counted_as_real_per_cm": ["5i"]}], "barrier": {"at_25_C_kJ_per_mol": {"ωB97M-V": 107.6, "PBE0-D3(BJ)": 92.1, "r²SCAN-D4": 56.2, "LC-ωPBE-D3(BJ)": 136.4, "ωB97M-V in C-PCM": 99.9}, "range_over_the_methods_kJ_per_mol": 80.2, "that_range_as_percent_of_ωB97M-V's_barrier": 75, "by_ωB97M-V_it_runs": "from the separate reactants to saddle 2", "its_parts_by_ωB97M-V_kJ_per_mol": {"energy_in_a_vacuum": -36.0, "the_continuum": 81.0, "zero_point_energy": 3.5, "thermal_enthalpy": -1.3, "minus_T_times_entropy": 60.3}, "the_same_rise_by_the_structures'_B3LYP-D4_kJ_per_mol": 99.8}, "rates": [{"celsius": 25, "barrier_by_ωB97M-V_kJ_per_mol": 107.6, "log10_of_the_rate_per_second_with_1_mol_per_L_of_etchant": {"ωB97M-V": -6.0, "PBE0-D3(BJ)": -3.3, "r²SCAN-D4": 2.9, "LC-ωPBE-D3(BJ)": -11.1, "ωB97M-V in C-PCM": -4.7}, "log10_of_the_dilute_rate_constant_from_the_separate_reactants_by_ωB97M-V_L_per_mol_s": -6.0}, {"celsius": 80, "barrier_by_ωB97M-V_kJ_per_mol": 118.2, "log10_of_the_rate_per_second_with_1_mol_per_L_of_etchant": {"ωB97M-V": -4.6, "PBE0-D3(BJ)": -2.3, "r²SCAN-D4": 3.0, "LC-ωPBE-D3(BJ)": -8.9, "ωB97M-V in C-PCM": -3.5}}], "another_path": {"mechanism": "oxidation in one step", "points": ["the reactants' complex", {"point": "saddle 3", "what": "Between the two ends of its descents, Si2–O6 forms, H5–O6 forms, Si2–H5 breaks and O6–O7 breaks.", "unstable_mode_per_cm": "682i", "that_mode_mostly_changes": ["H5–O6", "O6–O7"], "free_energy_at_25_C_kJ_per_mol": {"ωB97M-V": 113.4, "PBE0-D3(BJ)": 96.4, "r²SCAN-D4": 59.9, "LC-ωPBE-D3(BJ)": 140.9, "ωB97M-V in C-PCM": 109.1}, "energy_without_thermal_terms_by_ωB97M-V_kJ_per_mol": 55.2, "centre": "Si2", "centre's_charge": 0.39, "centre's_neighbours": [{"atoms": "Si2–H5", "group": "H, which leaves", "length_ang": 1.593, "bond_order": 0.57, "charge": -0.07}, {"atoms": "Si2–Si1", "group": "SiH₃", "length_ang": 2.351, "bond_order": 0.95, "charge": 0.34, "angle_from_the_leaving_atom": 126}, {"atoms": "Si2–Si3", "group": "SiH₃", "length_ang": 2.403, "bond_order": 0.87, "charge": 0.3, "angle_from_the_leaving_atom": 87}, {"atoms": "Si2–Ge4", "group": "GeH₃", "length_ang": 2.4, "bond_order": 0.94, "charge": 0.18, "angle_from_the_leaving_atom": 122}, {"atoms": "Si2–O6", "group": "O(O)", "length_ang": 1.803, "bond_order": 0.47, "charge": -0.57, "hydrogen_bonds_accepted": 2, "angle_from_the_leaving_atom": 58}], "other_changing_bonds": [{"atoms": "H5–O6", "length_ang": 1.661, "bond_order": 0.24}, {"atoms": "O6–O7", "length_ang": 1.762, "bond_order": 0.65}]}, "the products' complex"], "barrier_at_25_C_kJ_per_mol": {"ωB97M-V": 113.4, "PBE0-D3(BJ)": 96.4, "r²SCAN-D4": 59.9, "LC-ωPBE-D3(BJ)": 140.9, "ωB97M-V in C-PCM": 109.1}}, "net_reaction": {"about": "That bond's reaction with the neutral reagent, between separate molecules in the continuum with no explicit water, each at 1 mol/L but for water, which is pure. The path's own products may differ from these, as by taking up water. Against eight measured equilibria, ωB97M-V's net reactions are 28 kJ/mol (109%) too favourable for the four in which HF replaces a borate's OH, and 6 (47%) off on average for the rest.", "smiles": "OO + [SiH3][SiH]([SiH3])[GeH3] >> O + O[Si]([SiH3])([SiH3])[GeH3]", "free_energy_at_25_C_kJ_per_mol": {"ωB97M-V": -393.1, "PBE0-D3(BJ)": -386.8, "r²SCAN-D4": -389.1, "LC-ωPBE-D3(BJ)": -393.6, "CCSD(T)": -403.5, "ωB97M-V in C-PCM": -390.7}, "energy_without_thermal_terms_by_ωB97M-V_kJ_per_mol": -409.6}, "other_saddles_or_held_points": {"about": "These are the structures' own B3LYP-D4 energies, with no thermal terms, above the reactants' complex. None is on the paths above.", "list": [{"between": ["the reactants' complex", "an adduct"], "is_a_saddle": true, "energy_kJ_per_mol": 26.2, "changing_bonds_ang": ["Si–O 2.31"]}]}, "starts_in_the_search": 7923, "series": ["Si–H, with SiH₃ or GeH₃ on the centre, in which what changes is the number of GeH₃ groups on the centre", "Si(GeH₃)(SiH₃)₂–H with each etchant"], "structures_ang": {"the separate cluster": ["Si 1.627 1.515 -0.111", "Si -0.474 0.474 -0.096", "Si -0.843 -0.536 1.988", "Ge -0.568 -1.183 -1.822", "H 1.716 2.557 0.947", "H 2.687 0.503 0.139", "H 1.893 2.158 -1.426", "H -1.531 1.496 -0.341", "H -0.797 0.468 3.085", "H -2.167 -1.211 2.024", "H 0.210 -1.555 2.241", "H 0.528 -2.243 -1.591", "H -0.344 -0.548 -3.210", "H -1.937 -1.895 -1.826"], "the reactants' complex": ["Si 1.121 1.065 2.394", "Si -0.534 -0.552 2.063", "Si 0.388 -2.518 1.194", "Ge -2.300 0.292 0.686", "H -1.162 -0.856 3.388", "O 0.801 -0.042 -0.502", "O 2.231 -0.075 -0.816", "O 0.149 2.349 -1.265", "O -0.134 -1.254 -2.611", "O -0.864 1.250 -3.627", "H 0.808 2.338 1.697", "H 2.453 0.589 1.929", "H 1.277 1.388 3.842", "H 0.196 -3.646 2.155", "H 1.853 -2.395 0.981", "H -0.260 -2.934 -0.074", "H -3.674 -0.173 1.223", "H -2.191 -0.180 -0.775", "H -2.311 1.838 0.681", "H 2.639 -0.132 0.065", "H -0.558 2.646 -0.675", "H 0.401 1.421 -0.919", "H 0.235 -0.823 -1.766", "H 0.630 -1.665 -3.041", "H -0.638 0.321 -3.392", "H -0.557 1.748 -2.835"], "saddle 1": ["Si 1.875 -0.147 0.539", "Si 0.004 -1.476 0.064", "Si -1.878 -1.053 1.386", "Ge 0.785 -3.571 1.076", "H -0.214 -1.967 -1.320", "O -0.686 0.487 -0.938", "O -1.787 0.277 -1.868", "O 0.954 1.715 -2.625", "O -1.277 2.682 0.398", "O 0.748 4.021 -1.027", "H 2.883 -0.258 -0.553", "H 2.528 -0.625 1.790", "H 1.564 1.295 0.721", "H -2.367 -2.252 2.123", "H -1.544 -0.017 2.402", "H -3.027 -0.538 0.587", "H 0.919 -3.500 2.625", "H 2.185 -4.054 0.590", "H -0.156 -4.786 0.821", "H -2.539 0.088 -1.279", "H 1.786 1.222 -2.678", "H 0.374 1.197 -1.989", "H -1.067 1.820 -0.080", "H -1.046 2.515 1.324", "H 0.041 3.651 -0.452", "H 0.942 3.275 -1.637"], "intermediate 1": ["Si 0.527 2.159 0.998", "Si 0.330 -0.143 1.347", "Si -1.843 -1.019 1.412", "Ge -0.023 0.462 3.926", "H 1.518 -0.888 1.854", "O 0.545 -0.724 -0.373", "O 1.891 -0.438 -0.861", "O -0.500 -2.354 -2.233", "O -0.575 -0.423 -4.162", "O 1.309 1.155 -2.967", "H -0.723 2.830 1.457", "H 0.739 2.587 -0.418", "H 1.645 2.748 1.790", "H -2.767 0.044 1.898", "H -1.922 -2.146 2.385", "H -2.406 -1.526 0.127", "H -1.133 1.440 4.469", "H 1.261 1.089 4.595", "H -0.250 -0.777 4.876", "H 1.701 0.173 -1.624", "H 0.161 -3.041 -2.408", "H -0.119 -1.808 -1.494", "H -0.273 -0.788 -5.007", "H -0.560 -1.186 -3.527", "H 0.610 0.639 -3.446", "H 0.854 1.935 -2.615"], "saddle 2": ["Si 1.760 0.196 -0.485", "Si -0.511 0.758 -0.711", "Si -1.734 -0.753 -2.029", "Ge -0.152 2.420 -2.532", "H -1.220 1.933 0.085", "O -1.143 0.479 0.919", "O -0.940 -1.116 1.606", "O 0.117 -3.163 0.135", "O 0.482 1.693 2.882", "O 1.020 -1.045 3.462", "H 2.564 1.407 -0.152", "H 2.277 -0.319 -1.785", "H 2.062 -0.823 0.558", "H -0.867 -1.299 -3.112", "H -2.317 -1.904 -1.286", "H -2.868 -0.051 -2.698", "H 0.505 1.875 -3.837", "H 0.753 3.610 -2.097", "H -1.479 3.086 -2.999", "H -1.861 -1.254 1.879", "H 1.053 -3.132 0.381", "H -0.289 -2.406 0.628", "H -0.133 1.382 2.182", "H 0.829 0.850 3.238", "H 1.811 -1.308 2.967", "H 0.280 -1.115 2.802"], "the products' complex": ["Si 1.431 -0.697 -2.402", "Si -0.126 -0.752 -0.631", "Si -2.132 -1.627 -1.511", "Ge 0.699 -2.399 0.924", "H 0.822 1.819 -0.162", "O -0.321 0.797 2.719", "O -0.327 0.693 0.077", "O 1.980 2.405 2.534", "O -2.634 1.946 -0.298", "O 1.571 2.486 -0.247", "H 2.803 -0.354 -1.933", "H 1.509 -2.027 -3.072", "H 1.056 0.304 -3.441", "H -1.914 -2.999 -2.052", "H -2.678 -0.794 -2.621", "H -3.193 -1.721 -0.468", "H 2.110 -2.041 1.452", "H -0.215 -2.528 2.168", "H 0.801 -3.809 0.293", "H -0.351 0.721 1.716", "H 1.209 1.826 2.725", "H 1.924 2.526 1.560", "H -3.235 1.574 0.364", "H -1.767 1.467 -0.148", "H -0.177 -0.109 3.032", "H 1.154 3.295 -0.577"], "saddle 3": ["Si 0.546 0.972 -2.018", "Si 0.164 0.729 0.289", "Si 1.588 2.495 1.082", "Ge -1.966 1.670 0.870", "H 0.955 -0.241 1.274", "O -0.211 -1.031 0.396", "O -1.478 -1.791 -0.566", "O -1.559 -1.749 2.712", "O -0.014 -2.790 -2.636", "O 1.890 -2.645 -0.504", "H 1.818 0.312 -2.426", "H -0.540 0.415 -2.870", "H 0.674 2.419 -2.350", "H 1.547 2.608 2.572", "H 1.247 3.849 0.546", "H 3.020 2.253 0.729", "H -3.153 0.812 0.363", "H -2.128 3.081 0.257", "H -2.141 1.820 2.399", "H -2.107 -1.051 -0.595", "H -1.094 -1.295 3.430", "H -1.057 -1.500 1.901", "H 0.807 -2.846 -2.108", "H -0.637 -2.378 -1.988", "H 2.646 -2.052 -0.629", "H 1.183 -2.070 -0.129"]}, "run_times": ["search by a learned potential (OrbMol-v2) plus a model of solvation (26 atoms): 776 s on 32 vCPUs (AMD EPYC).", "convergence of saddles, with the descents to their ends, by B3LYP-D4 in C-PCM water, in PySCF, 6 runs (26 atoms): 86 to 1,450 s each on 8 vCPUs (AMD EPYC, Intel Xeon).", "relaxation of the lowest candidates by B3LYP-D4 in C-PCM water, in PySCF, 3 runs (26 atoms): 394 to 731 s each on 8 vCPUs (AMD EPYC).", "vibrations by B3LYP-D4 in C-PCM water, in PySCF, 8 runs (14 to 26 atoms): 124 to 1,126 s each on 16 vCPUs (AMD EPYC, Intel Xeon).", "search by a learned potential (OrbMol-v2) plus a model of solvation, 3 runs (12 to 15 atoms): 24 to 329 s each on 16 vCPUs (AMD EPYC).", "relaxation of the lowest candidates by B3LYP-D4 in C-PCM water, in PySCF, 5 runs (3 to 15 atoms): 17 to 144 s each on 4 vCPUs (AMD EPYC).", "vibrations by B3LYP-D4 in C-PCM water, in PySCF, 3 runs (3 to 12 atoms): 7 to 170 s each on 4 vCPUs (AMD EPYC).", "search by a learned potential (OrbMol-v2) plus a model of solvation, 2 runs (3 to 4 atoms): 10 to 60 s each on 4 vCPUs (AMD EPYC).", "def2-TZVPD single points in PySCF, in four functionals in SMD water, and in ωB97M-V also in C-PCM and a vacuum, 11 runs (3 to 26 atoms): 18 to 1,347 s each on 4 vCPUs (AMD EPYC, Intel Xeon)."]}